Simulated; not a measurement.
{"material": "A free film of monoclinic (P2₁/c) HfO2 with (011) faces, 8 layers of cations thick, at its crystal's own lattice, with 1 × (HCl taken up) on each face of the cell", "series": ["A free film of monoclinic (P2₁/c) HfO2 with (011) faces, 8 layers of cations thick, at its crystal's own lattice, with both faces ended alike. What changes is the ending.", "A free film of a compound in the phase monoclinic (P2₁/c) with (011) faces, 8 layers of cations thick, at its crystal's own lattice, with 1 × (HCl taken up) on each face of the cell. What changes is the compound.", "A free film of monoclinic (P2₁/c) HfO2 with (011) faces, 8 layers of cations thick, at its crystal's own lattice, with n × (HCl taken up) on each face of the cell. What changes is the number n.", "A free film of HfO2 with faces that come from the fluorite cube's {110}, 8 layers of cations thick, at its crystal's own lattice, with 1 × (HCl taken up) on each face of the cell. What changes is the phase and its face."], "method": "Plane-wave PAW DFT in VASP 6.6.1, with static nuclei and a 600 eV cutoff, on a neutral periodic film of Hf16O32H2Cl2 with 14 Å of vacuum and a dipole correction. It was cut from the crystal's r²SCAN+rVV10 structure (indexed on a cell of 5.087, 5.183 and 5.249 Å at 90.0°, 99.3° and 90.0°), with a face of 5.087 × 7.377 Å at 83.4°. Energies are on a 3×1 k-mesh that is shifted off Γ. Levels are on a 2×2 one with Γ, which can miss a band's edge, and so are HSE06's energies, as differences from r²SCAN+rVV10's. One-shot HSE06 is HSE06's energy and levels on r²SCAN+rVV10's orbitals, without self-consistency. There is no vibrational energy, substrate or electrode. The learned potential PET-MAD, with an electrostatic term of ours, relaxed 580 arrangements of a face on 2 cuts of the crystal, with the inside held, and then 50 whole films. With its steps, r²SCAN+rVV10 relaxed 1 structure. No larger cell was searched, and no other phase unless the film fell into it. Every atom was free, with no symmetry. The other functionals' values are single points on that structure and on its crystal's. By our own marks, a film keeps its phase if at most a twentieth of its middle layers' bonds break, as few are new, and as vectors they lie within 0.42 Å of the crystal's on average. A bond that moves by over 1.2 Å counts as broken.", "known_errors": ["We have no measured energy for this sort of ending.", "The crystals' ionisation energies in HSE06, one-shot or self-consistent, against 9 from photoemission on oxides and GaN: 7% off on average (our mark is 10%), and 3 are too large in size; the changes between them are 71% off (mark 50%), and 24 of 27 go the right way. This missed our marks.", "A search with twice the effort, from another seed, found a lower form, by over 0.02 J/m², in 3 of 34 films with an ending or moved ions that keep their phase. The largest gain was 0.09 J/m², or 8% of their mean surface energy.", "The records give the forms so found, but a film with no such start may have missed as much.", "With hydrogen on the faces, the levels depend on which of several nearly tied arrangements is lowest. In 33 of our first 94 watered films with several forms, those within 0.1 eV of each other differed by over 0.5 eV in the vacuum's step, and by up to 1.9 eV, or 30% of an ionisation energy.", "In PBEsol, Quantum ESPRESSO's energies for each area differ from VASP's by 1.1% on average, in 82 of our bare films.", "On average over the 348 of our bare HfO2 films that had both, one-shot HSE06 differs from self-consistent HSE06 by 0.3% in the energy for each area, +0.05 eV (+0.6%) in the ionisation energy and +0.13 eV (+2.5%) in the gap.", "Another code, our DFT code, with its own PAW files, puts the polar, antipolar and tetragonal crystals' r²SCAN+rVV10 energies over the monoclinic's within 2.1 meV per cation of VASP's, and within 3.5%."], "thickness_at_the_crystal's_density_nm": 1.47, "r²SCAN+rVV10_phase": "Of the 78 bonds that its middle has as cut, it has broken 0, and it has made 0 new. As vectors they lie 0.07 Å from the crystal's. The coordination there is 6.8. So it keeps its phase.", "energies": {"about": "The film's energy over that of its crystal and the gases, for the area of its two faces, so it's their mean. The cell takes up 2 HCl, as free molecules at 0 K.", "surface_energy_J_per_m2": {"r²SCAN+rVV10": 0.701, "r²SCAN": 0.531, "PBEsol": 0.502, "LDA": 0.587, "one-shot HSE06": 0.436, "spread_as_percent_of_the_main_value": 38}, "the_compound's_usual_phase": "monoclinic (P2₁/c)", "the_film's_energy_over_that_phase's_crystal_and_the_gases_meV_per_cation": {"r²SCAN+rVV10": 203.8, "r²SCAN": 154.3, "PBEsol": 146.1, "LDA": 170.6, "one-shot HSE06": 126.8}, "coverage": "2.68 × (HCl taken up) per nm²", "energy_of_the_change_from_the_bare_film_eV": {"for": "each (HCl taken up)", "r²SCAN+rVV10": -2.985, "r²SCAN": -2.841, "PBEsol": -2.633, "LDA": -2.898, "one-shot HSE06": -2.741, "methods_agree_on_the_sign": "yes"}}, "r²SCAN+rVV10_stress": {"about": "The film's stress beyond its crystal's, as the mean of its two faces. It's positive where a face would shrink, and x is along the cell's first axis.", "surface_stress_N_per_m": {"xx": -1.73, "yy": 1.94, "xy": 0.16}}, "levels_eV": {"the_top's_vacuum_over_the_bottom's": {"r²SCAN+rVV10": 0.0, "r²SCAN": 0.0, "PBEsol": 0.0, "LDA": 0.0}, "about_the_edges": "Against the vacuum beside each face. The film's own edges are its last filled and first empty levels, wherever in the film they lie. The crystal's edges are those of the bulk, placed by the mean potential at the middle layers' cations, so they leave out surface states and confinement.", "the_film's_own_edges": {"r²SCAN+rVV10": {"top": {"ionisation_energy": 7.99, "electron_affinity": 3.3}, "bottom": {"ionisation_energy": 7.99, "electron_affinity": 3.31}, "gap": 4.68}, "one-shot HSE06": {"top": {"ionisation_energy": 8.73, "electron_affinity": 2.84}, "bottom": {"ionisation_energy": 8.73, "electron_affinity": 2.84}, "gap": 5.89}}, "the_crystal's_edges": {"r²SCAN+rVV10": {"top": {"ionisation_energy": 7.98, "electron_affinity": 3.42}, "bottom": {"ionisation_energy": 7.98, "electron_affinity": 3.42}, "gap": 4.56}, "one-shot HSE06": {"top": {"ionisation_energy": 8.71, "electron_affinity": 2.96}, "bottom": {"ionisation_energy": 8.71, "electron_affinity": 2.96}, "gap": 5.75}}, "change_in_the_crystal's_ionisation_energy_from_the_bare_film_as_the_faces'_mean": {"r²SCAN+rVV10": 1.62, "one-shot HSE06": 1.61, "methods_agree_on_the_sign": "yes"}}, "r²SCAN+rVV10_structure": {"about": "Coordinations are Hoppe's effective ones, with their weighted bond lengths. An anion's charge is Bader's, with its hydrogens'. A face's anions are those down to 1.2 Å under its outer layer of cations.", "space_group_within_0.05_A": "P-1", "its_cut_leaves_two_like_faces": true, "the_crystal": {"coordination": 6.8, "bond_A": 2.125, "bader_charge_e": 2.65, "anions": ["4 O on 3 cations at 2.08 Å, -1.30 e", "4 O on 4 cations at 2.19 Å, -1.35 e"]}, "layers_of_cations_from_the_top": {"coordination": [5.9, 6.7, 6.8, 6.7, 6.7, 6.8, 6.7, 5.9], "bond_A": [2.128, 2.124, 2.122, 2.123, 2.123, 2.122, 2.124, 2.128], "bader_charge_e": [2.62, 2.65, 2.65, 2.65, 2.65, 2.65, 2.65, 2.62]}, "spacings_between_them_A": [1.4, 2.198, 1.504, 2.159, 1.505, 2.198, 1.4], "their_changes_from_the_crystal's_percent": [-8.1, 2.7, -1.3, 0.9, -1.3, 2.7, -8.1], "each_face's_anions_and_any_foreign_ones_inside": {"top": ["1 Cl on 1 cation at 2.38 Å, -0.67 e", "4 O on 3 cations at 2.10 Å, -1.30 e", "1 OH on 2 cations at 2.17 Å, -0.67 e"], "bottom": ["1 Cl on 1 cation at 2.38 Å, -0.67 e", "4 O on 3 cations at 2.10 Å, -1.30 e", "1 OH on 2 cations at 2.17 Å, -0.67 e"]}, "cell_A": [[5.087, 0.0, 0.0], [0.849, 7.328, 0.0], [0.0, 0.0, 31.3]], "fractional_positions": {"Cl": "0.4677 0.8950 0.7756; 0.4464 0.6101 0.2244", "H": "0.2333 0.5806 0.7409; 0.6812 0.9245 0.2591", "O": "0.2578 0.4963 0.7173; 0.8398 0.1207 0.7055; 0.7558 0.6306 0.7011; 0.3811 0.1580 0.6807; 0.2609 0.8342 0.6753; 0.9114 0.3604 0.6463; 0.8040 0.8761 0.6428; 0.4235 0.4761 0.6384; 0.3193 0.0058 0.5969; 0.9454 0.6192 0.5915; 0.8404 0.1380 0.5864; 0.4823 0.6609 0.5607; 0.3473 0.3390 0.5566; 0.9878 0.8624 0.5307; 0.8851 0.3829 0.5260; 0.5106 0.9934 0.5207; 0.4040 0.5116 0.4793; 0.0294 0.1222 0.4740; 0.9267 0.6427 0.4693; 0.5672 0.1661 0.4434; 0.4323 0.8442 0.4393; 0.0741 0.3671 0.4136; 0.9692 0.8859 0.4085; 0.5952 0.4993 0.4031; 0.4911 0.0291 0.3616; 0.1106 0.6290 0.3572; 0.0032 0.1447 0.3538; 0.6536 0.6710 0.3247; 0.5335 0.3471 0.3193; 0.1587 0.8745 0.2990; 0.0748 0.3845 0.2945; 0.6566 0.0088 0.2827", "Hf": "0.5921 0.9120 0.7025; 0.6092 0.3692 0.6925; 0.0636 0.6213 0.6576; 0.0713 0.0815 0.6480; 0.6725 0.4159 0.5872; 0.6777 0.8753 0.5780; 0.1529 0.1249 0.5396; 0.1587 0.5846 0.5294; 0.7559 0.9205 0.4706; 0.7617 0.3801 0.4604; 0.2369 0.6298 0.4220; 0.2421 0.0893 0.4129; 0.8432 0.4236 0.3521; 0.8509 0.8838 0.3424; 0.3053 0.1359 0.3075; 0.3224 0.5931 0.2975"}}, "run_times": ["a crystal's r²SCAN+rVV10 relaxation in VASP, with steps from PET-MAD (12 atoms): 473 s on 16 vCPUs (AMD EPYC).", "a search of the faces with the learned potential PET-MAD, 7 runs (48 to 52 atoms): 98 to 193 s each on 16 vCPUs (AMD EPYC, Intel Xeon).", "a film's r²SCAN+rVV10 relaxation in VASP, with steps from PET-MAD, 2 runs (48 to 52 atoms): 456 to 722 s each on 16 vCPUs (AMD EPYC).", "relaxations with the learned potential PET-MAD, 5 runs (48 to 52 atoms): 20 to 37 s each on 8 vCPUs (AMD EPYC, Intel Xeon).", "a film's single points in VASP, in r²SCAN+rVV10, r²SCAN, PBEsol and the LDA, with Bader's charges by critic2, 2 runs (48 to 52 atoms): 907 to 911 s each on 16 vCPUs (AMD EPYC).", "a film's one-shot HSE06 single point in VASP, after one in r²SCAN+rVV10, 2 runs (48 to 52 atoms): 457 to 550 s each on 16 vCPUs (Intel Xeon).", "a crystal's single points in VASP, in r²SCAN+rVV10, r²SCAN, PBEsol and the LDA, with Bader's charges by critic2 (12 atoms): 224 s on 8 vCPUs (AMD EPYC).", "a crystal's one-shot HSE06 single point in VASP, after one in r²SCAN+rVV10, 2 runs (12 atoms): 135 to 172 s each on 8 vCPUs (AMD EPYC).", "a crystal's single points in VASP, in r²SCAN+rVV10, r²SCAN, PBEsol and the LDA, with Bader's charges by critic2 (12 atoms): 176 s on 16 vCPUs (AMD EPYC).", "a film's HSE06 single point in VASP, after one in r²SCAN+rVV10 (48 atoms): 3,229 s on 32 vCPUs (AMD EPYC).", "a crystal's HSE06 single point in VASP, after one in r²SCAN+rVV10 (12 atoms): 598 s on 32 vCPUs (AMD EPYC).", "a molecule's r²SCAN+rVV10 relaxation in VASP, and its single points in the other functionals (2 atoms): 239 s on 16 vCPUs (AMD EPYC)."]}